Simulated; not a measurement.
{"formula": "NbAlB4", "space_group": "Immm", "property": "orbital make-up of the electronic states", "method": {"name": "r²SCAN, with Löwdin's projections of the states", "program": "our DFT code", "known_error": "In our tests on 61 crystals, our DFT code and VASP agreed within 0.05 eV on a centre and 1 point on a share nine times in ten, but another choice of orbitals often changes a share by 10 to 60% of itself, and typically moves a centre by 0.1 eV, or by 0.3 for an early metal's d and 0.7 for a metal's p."}, "notes": ["Our DFT code projects the states on free atoms' orbitals, made orthogonal by Löwdin's method, and our own script averages over energy, so counts and shares are approximate.", "A shell's centre is the mean energy of the middle 80% of its filled states, over all its element's atoms, and its marks are the means around their 10% and 90% points. Its count includes its share of the bonds, so a formally empty shell has one too.", "Energies are from the Fermi level, and states are counted down to −17 eV. A shell may have gaps between its marks, so its centre is a mean and needn't be a level. Weight in a distant band can pull a mark far out, and the centre too.", "Densities of states are of both spins, and are converged to about 5%, except beside narrow peaks and in dips. Those at the Fermi level are averaged over about 0.1 eV, so beside a steep edge they take in its tail.", "The rest of the states lies in shells that aren't named, such as most elements' outer s, or in no orbital, as between the atoms. Most metals' empty p shells aren't projected on, so their neighbours' counts and shares take in part of that weight."], "structure": {"cell": {"a": 2.999, "b": 5.189, "c": 6.879}, "sites": [["Nb", "2a", 0, 0, 0], ["Al", "2c", 0.5, 0.5, 0], ["B", "8l", 0, 0.3352, 0.2452]], "relaxed_in": "r²SCAN", "starting_structure": "a calculated one from the Alexandria database"}, "values": {"filled_shells": {"Nb 4d": {"electrons_per_atom": 4.2, "centre_eV": -4.02, "lower_mark_eV": -9.6, "upper_mark_eV": -0.9}, "Al 3p": {"electrons_per_atom": 1.4, "centre_eV": -8.1, "lower_mark_eV": -13.5, "upper_mark_eV": -3.1}, "B 2p": {"electrons_per_atom": 2.6, "centre_eV": -5.78, "lower_mark_eV": -10.9, "upper_mark_eV": -2.2}}, "states_at_the_fermi_level_per_eV_per_atom": 0.17, "mean_states_per_eV_per_atom_in_ranges_from_the_fermi_level": {"−1.5 to 0 eV": 0.16, "−0.3 to 0 eV": 0.15, "0 to 0.3 eV": 0.17, "0 to 1.5 eV": 0.24}, "shares_at_the_fermi_level_percent": {"Nb 4d": 58, "B 2p": 31, "Al 3p": 5, "the rest": 6}, "states_at_the_fermi_level_per_eV_per_atom_of_its_element": {"Nb 4d": 0.61, "Al 3p": 0.05, "B 2p": 0.081}}, "ground_state": {"method": "r²SCAN", "program": "our DFT code", "energy_above_hull_meV_per_atom": 33, "magnetic_order": "none"}, "notes_on_the_results": {"notes": ["Within 1.5 eV of the Fermi level the density of states, per eV and atom and averaged over about 0.1 eV, is highest (0.31) at +1.00 eV. Within 1.5 eV of the Fermi level it is lowest (0.12) at −0.35 eV.", "The remaining notes are on the crystal's structure and ground state.", "Another structure of this formula, one from OQMD in space group P6/mmm, lies 11 meV per atom below the crystal."]}, "run_times": {"this_property": ["Our DFT code, r²SCAN single point with density of states (6 atoms, 14×14×14 k-mesh, 25×25×25 k-mesh for the density of states): 23 s on 16 vCPUs (AMD EPYC)."]}}